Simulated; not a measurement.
{"formula": "MnCu3", "space_group": "Pm-3m", "property": "dilute substitutional solute", "of": {"solute": "Se"}, "method": {"name": "r²SCAN supercell, relaxed in a fixed cell and corrected for its strain", "program": "dft", "known_error": "In pure non-magnetic metals, plain r²SCAN missed 22 measured heats of solution by 0.13 eV on average and up to 0.5, 32 changes of volume by 0.6 Å³ and up to 3.8, with transition metals' the worst, and 18 bindings with a vacancy by 0.07 eV and up to 0.2, and all three heats at saturation were 0.3 to 0.7 eV too high; no compound was checked; no magnet was checked in this functional."}, "notes": ["One atom of Se took the place of one of Cu or Mn in an antiferromagnetic supercell of 64 atoms that repeats every 10.3 Å, and the atoms were relaxed in the fixed cell. Each of three unlike sites was calculated.", "No site between the atoms was calculated. Each relaxation kept its starting symmetry, so a lower form with less would have been missed. Zero-point motion and the entropy of vibrations are left out.", "The remaining notes are on the crystal's structure and ground state.", "r²SCAN can give a metal moments that are too large, or that the real one lacks, and can choose the wrong order."], "caution": "The crystal's structure or ground state is in some doubt; see the notes after the results.", "values": {"replaces": "Cu", "heat_of_solution_from_its_element_eV": 0.02, "chemical_potential_of_the_replaced_atom_for_that_heat_from_its_element_eV": 0.0, "heat_of_solution_at_saturation_eV": 1.72, "change_of_volume_Å3_per_solute_atom": 6.2}, "structure": {"cell": {"a": 3.673}, "sites": [["Mn", "1a", 0, 0, 0], ["Cu", "3c", 0, 0.5, 0.5]], "relaxed_in": "r²SCAN", "starting_structure": "an ordered model of a disordered alloy, made by putting other elements into a structure from the Materials Project or the Crystallography Open Database and relaxing it with the learned potential PET-OMat"}, "ground_state": {"method": "r²SCAN", "program": "dft", "energy_above_hull_meV_per_atom": 51, "magnetic_order": "antiferromagnetic"}, "notes_on_the_results": {"notes": ["Its heat of solution on Cu is 0.02 eV, counted from trigonal Se (space group P3_121). That is for the growth of the host that favours the solute most, with a chemical potential, counted from the element at 0 K, of 0.00 eV for Cu, in equilibrium with solid Mn₂Cu from our own calculations. It would be 0.17 eV on Cu and 0.37 eV on Mn, in the growth that favours each. At saturation the heat on Cu is 1.72 eV, with chemical potentials, counted from the elements at 0 K, of −1.70 eV for Se and 0.00 eV for Cu, in equilibrium with solid MnCu₄ (structure by analogy) and solid MnSe from the Materials Project. That heat depends on how stable solid MnCu₄ really is, for which only a predicted structure was used. The higher that is, the less dissolves. The host lies 51 meV per atom above its competing phases, which set the chemical potentials. Its own atoms' are on average that much higher, and one element's may be several times that, which would shift the heats.", "Relaxing moves the nearest atoms: 4 Mn by 0.01 Å outwards on average; 8 Cu by 0.10 Å outwards on average. By the cell's stress and the host's bulk modulus, each atom of Se would swell the crystal by 6.2 Å³, or 50% of a mean atom's volume. For the fixed cell's strain, 0.01 eV has been taken off its energy there. The Se has next to no moment.", "The remaining notes are on the crystal's structure and ground state.", "Another structure of this formula, one from the Materials Project in space group P6_3/mmc, lies 16 meV per atom below the crystal.", "In its magnetic order, a distortion strains the crystal by up to 1.4%, which is averaged out in the structure that is given."]}, "run_times": {"this_property": ["Choice of a supercell: 2 s on 16 vCPUs (AMD EPYC).", "r²SCAN single point, 6 runs (spin-polarised): from 12 s (8 atoms, 1,600 k-points) to 8.7 min (64 atoms, 200 k-points) on 16 vCPUs (AMD EPYC), summing to 17 min.", "r²SCAN relaxation in a fixed cell, 6 runs (64 atoms, 3×3×3 k-mesh, spin-polarised, 4 steps): 55 s to 2.6 min each on 16 vCPUs (AMD EPYC), summing to 9.1 min.", "Together these used 6.8 vCPU-hours.", "Its runs, timed or not, include those on the perfect crystal, but not any shared ones behind its elements' energies and its competing phases."]}}